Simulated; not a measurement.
{"formula": "Sc3RhZn8", "space_group": "R3m", "property": "plasma frequency and Fermi velocity", "method": {"name": "r²SCAN", "program": "The DFT code and BoltzTraP2 26.3.1", "known_error": "In our tests on 28 metals, its plasma frequencies missed the measured ones by 13% in the median and were mostly too high, most of all in the magnets Fe and FeSn, at 1.7 and 2.6 times the measured."}, "notes": ["BoltzTraP2 interpolated the bands from 290 irreducible k-points. The sums over the Fermi surface are at 300 K, without spin–orbit coupling. The plasma frequency is Drude's, unscreened. All electrons are taken to have one mean free path λ, which isn't calculated. Correlations that make electrons heavier are left out."], "structure": {"cell": {"a": 5.071, "c": 25.118}, "sites": [["Sc", "3a", 0, 0, 0], ["Sc", "3a", 0, 0, 0.1253], ["Sc", "3a", 0, 0, 0.5137], ["Rh", "3a", 0, 0, 0.6232], ["Zn", "3a", 0, 0, 0.3153], ["Zn", "3a", 0, 0, 0.8168], ["Zn", "9b", 0.1669, 0.8331, 0.9011], ["Zn", "9b", 0.1681, 0.8319, 0.3975]], "relaxed_in": "r²SCAN", "starting_structure": "a calculated one from the Alexandria database"}, "values": {"plasma_frequency_eV": 2.48, "rms_fermi_velocity_1e5_m_per_s": 3.02, "resistivity_times_mean_free_path_1e-16_ohm_m2": 26.0, "lowest_plasma_frequency_eV": 1.53, "highest_plasma_frequency_eV": 2.83, "resistivity_times_mean_free_path_along_best_axis_1e-16_ohm_m2": 19.9, "resistivity_times_mean_free_path_along_worst_axis_1e-16_ohm_m2": 68.0}, "ground_state": {"method": "r²SCAN", "program": "dft", "energy_above_hull_meV_per_atom": 46, "magnetic_order": "none"}, "notes_on_the_results": {"notes": ["The plasma frequency is 2.83 eV in the ab plane and 1.53 along c, with a root mean square of 2.48. On their own k-mesh, these sums have 0.40 states per eV and atom at the Fermi level.", "The resistivity times λ is 19.9 × 10⁻¹⁶ Ω m² in the ab plane and 68.0 along c, with a harmonic mean of 26.0."]}, "run_times": {"this_property": ["r²SCAN single point with band energies (12 atoms, 256 k-points, bands at 58 k-points): 40 s on 4 vCPUs (AMD EPYC).", "r²SCAN single point with band energies, 4 runs (12 atoms, 256 k-points): from 14 s (bands at 132 k-points) to 36 s (bands at 320 k-points) on 16 vCPUs (AMD EPYC), summing to 91 s.", "BoltzTraP2, band interpolation and Boltzmann transport, 3 runs (12 atoms, 6 bands): from 2 s (132 irreducible k-points) to 4 s (58 irreducible k-points) on 4 vCPUs (AMD EPYC), summing to 9 s.", "Together these used 28 vCPU-minutes."]}}